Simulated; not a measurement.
{"formula": "Li2Mn3CrO8", "space_group": "C2/m", "property": "effective masses", "method": {"name": "r²SCAN+U without spin–orbit coupling or phonons, as the bare bands' conductivity masses, averaged over each edge's carriers at 300 K", "program": "The DFT code and BoltzTraP2 26.3.1", "known_error": "We have no test on magnets, whose masses depend strongly on the functional and the U."}, "notes": ["A carrier's mass is the harmonic mean over directions.", "The distance to the next band is the least at one k-point, among the states within 0.1 eV of the edge.", "A density-of-states mass is that of one band with both spins which would hold as many carriers.", "The moments are held in their order, which a real crystal may have lost at 300 K. Another order, even of nearly the same energy, can halve or double a heavy mass.", "These masses can depend strongly on the U, and with the same U two codes differed by a quarter in one of our tests. Real carriers in such a crystal may hop as small polarons, which are left out.", "Coordinates of k are in the reciprocal axes of the conventional cell.", "The remaining notes are on the crystal's structure and ground state.", "In our tests on oxides, the gap in r²SCAN with a U missed measured ones by 0.5 eV on average, and was about as often too wide as too narrow.", "r²SCAN+U can choose the wrong magnetic order, or give one to a crystal that really has none."], "caution": "Some of these results are doubtful; see the notes after them.", "values": {"electron_mass_mₑ": 0.94, "electron_masses_by_direction_mₑ": {"at 3° from the normal to the bc plane": 0.84, "along b": 0.97, "at 3° from c": 1.0}, "electron_density_of_states_mass_mₑ": 0.58, "effective_density_of_conduction_states_at_300_K_per_cm3": 1.1e+19, "conduction_bottom_at": "zone-boundary point k = (1, 0, 0)", "distance_to_the_next_conduction_band_of_its_spin_eV": 0.34, "distance_to_the_conduction_bottom_of_the_other_spin_eV": 0.75, "hole_mass_mₑ": 2.3, "hole_masses_by_direction_mₑ": {"at 26° from the normal to the ab plane": 1.1, "along b": 2.7, "at 6° from [10−1]": 18}, "hole_density_of_states_mass_mₑ": 2.2, "effective_density_of_valence_states_at_300_K_per_cm3": 8.4e+19, "valence_top_at": "Γ", "distance_to_the_next_valence_band_of_its_spin_eV": 1.78, "distance_to_the_valence_top_of_the_other_spin_eV": 0.79}, "structure": {"cell": {"a": 10.078, "b": 5.715, "c": 5.781, "beta": 123.14}, "sites": [["Li", "4i", 0.3865, 0, 0.133], ["Mn", "2a", 0, 0, 0], ["Mn", "4f", 0.25, 0.25, 0.5], ["Cr", "2c", 0, 0, 0.5], ["O", "4i", 0.2367, 0, 0.71], ["O", "4i", 0.2592, 0, 0.2929], ["O", "8j", 0.024, 0.2283, 0.2667]], "relaxed_in": "r²SCAN+U (U = 1.7 eV on Mn and 1 eV on Cr)", "starting_structure": "a guess, made by putting other elements into another crystal's structure, and relaxing or resizing it with learned potentials"}, "ground_state": {"method": "r²SCAN+U", "program": "dft", "energy_above_hull_meV_per_atom": 0, "magnetic_order": "ferrimagnetic"}, "notes_on_the_results": {"notes": ["The gap of these bands, 0.72 eV, is well under HSE06's, 2.01, but HSE06 can overstate the gaps of such compounds, so either may be the nearer.", "The remaining notes are on the crystal's structure and ground state.", "In rougher runs, whose k-points may differ, another magnetic order lies only 3.6 meV per Mn or Cr atom above the one that is given, and has a gap in r²SCAN+U that is about 0.4 eV wider."]}, "run_times": {"this_property": ["r²SCAN+U single point with band energies, 5 runs (14 atoms, 320 k-points, spin-polarised): from 14 s (bands at 259 k-points) to 29 s (bands at 100 k-points) on 16 vCPUs, summing to 1.8 min.", "BoltzTraP2, band interpolation and Boltzmann transport (14 atoms, 3 bands, 606 irreducible k-points): 7 s on 4 vCPUs (AMD EPYC).", "Together these used 29 vCPU-minutes."]}}